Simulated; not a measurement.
{"material": "amorphous Si₇₈Al₂₂ oxide", "family": "silicate glasses and oxynitrides", "design": {"base": "Si", "second": "Al", "second_percent": 22, "third": null, "third_percent": 0, "fourth": null, "fourth_percent": 0, "nitrogen": 0}, "nominal_atomic_percent": {"Al": 7.61, "O": 65.4, "Si": 26.99}, "method": "One cell of this glass, which learned potentials quenched from the melt and DFT then relaxed. One cell's values scatter about the glass's. Springs kept the hot anions from pairing. So fast a quench leaves more disorder than a real glass has, and the composition may really crystallise or unmix. VASP then calculated the cells in r²SCAN+rVV10 at one k-point, without spin. A cell counts as relaxed if no force is over 0.15 eV/Å. A learned potential proposes how the ions follow a strain or a field, and directions in which it slides are pinned. That can leave one cell's modulus a fifth too high. The moduli are Voigt's averages, an upper bound. Neighbours are counted within 1.32 times the cation's usual distance to its three nearest anions, and their means are over the cations. The mean bond length averages each kind of bond's median. The formation energy is from the elements' crystals and molecules, whose runs had their own cutoff and k-meshes, with no correction. The electrons' responses are plain r²SCAN's. The spectrum is of independent electrons on a finer mesh, with the empty bands raised by HSE06's shift. Tauc's line is fitted where α is 30,000 to 200,000 per cm, and no gap is given where it ends well below the cells' lowest transitions. The index is at 633 nm, from ε∞ in a finite field, with that spectrum's dispersion.", "check_against_measurements": {"summary": "Against measurements on dense films and bulk glasses of oxides and oxynitrides, this method's mean error, and its root-mean-square error in a change, were: density 1% low and 5% (45 cases); Young's modulus 18% low and 21% (29 cases); index 1% high and 3% (34 cases); dielectric constant κ 3% low and 37% (76 cases); Tauc gap 13% low and 23% (31 cases, and 1 with no value). Over amorphous materials of all sorts, they were 1% high and 2% for 50 bond lengths, and 1% high and 13% for 53 coordination numbers. No formation energy or thermal conductivity was compared.", "properties": {"density": {"bar": "met", "least_change_taken_as_resolved": "12%"}, "Young's modulus": {"bar": "missed, with an error in a change of 21% (23% among films), against a bar of 11% and 64% for predicting no change", "least_change_taken_as_resolved": "26%"}, "refractive index": {"bar": "missed, with an error in a change of 4.1% among films, against a bar of 3.5% and 19% for predicting no change", "least_change_taken_as_resolved": "7%"}, "dielectric constant κ": {"bar": "missed, with an error in a change of 37% (45% among films), against a bar of 15% and 90% for predicting no change", "least_change_taken_as_resolved": "57%"}, "Tauc gap": {"bar": "missed, with an error in a change of 23%, against a bar of 9% and 39% for predicting no change", "least_change_taken_as_resolved": "26%"}, "mean bond length": {"bar": "missed, with an error in a change of 2.7% among films, against a bar of 2% and 22% for predicting no change", "least_change_taken_as_resolved": "4%"}, "mean coordination number": {"bar": "missed, with an error in a change of 13% (15% among films), against a bar of 10% and 69% for predicting no change", "least_change_taken_as_resolved": "17%"}}}, "atoms_in_the_cell": {"Al": 8, "O": 68, "Si": 28}, "density_g_per_cm3": 2.347, "youngs_modulus_gpa": 74.282, "mean_coordination": 4.028, "mean_bond_length_angstrom": 1.654, "formation_energy_ev_per_atom": -3.004, "bulk_modulus_gpa": 50.545, "shear_modulus_gpa": 29.593, "failures": [], "structure_from_the_learned_potential": {"cubic_cell_side_angstrom": 11.419, "positions_angstrom": {"Al": [[5.251, 4.995, 10.497], [5.072, 6.808, 8.462], [6.793, 9.247, 7.767], [11.101, 9.664, 10.37], [9.331, 3.288, 3.838], [1.678, 8.544, 0.34], [4.457, 4.297, 4.988], [9.746, 0.646, 3.767]], "O": [[0.204, 4.693, 5.651], [10.4, 2.094, 4.696], [6.104, 10.568, 8.59], [5.183, 4.984, 8.653], [2.144, 5.048, 1.966], [9.377, 9.094, 4.726], [10.209, 6.874, 1.002], [3.556, 0.122, 7.259], [9.134, 2.143, 7.041], [10.046, 6.65, 4.978], [8.289, 2.225, 0.041], [10.689, 3.013, 0.467], [6.296, 0.777, 10.753], [4.158, 9.671, 2.871], [5.802, 7.842, 7.051], [5.188, 7.756, 1.448], [3.994, 0.031, 9.833], [0.094, 3.111, 9.343], [0.883, 6.365, 3.806], [9.288, 2.023, 2.523], [10.212, 9.392, 7.275], [7.523, 8.18, 8.907], [2.214, 1.718, 8.833], [3.461, 7.32, 8.43], [1.472, 7.652, 1.732], [5.37, 6.915, 10.301], [3.871, 4.986, 0.046], [6.833, 1.294, 6.105], [10.988, 11.155, 2.987], [2.723, 4.382, 4.891], [6.178, 2.219, 1.56], [5.152, 3.463, 3.646], [8.45, 7.437, 2.894], [3.147, 8.953, 6.414], [3.024, 11.03, 4.778], [2.161, 6.379, 6.399], [10.233, 4.639, 3.364], [10.085, 0.014, 5.754], [3.425, 7.021, 3.276], [3.27, 8.502, 11.165], [3.603, 2.824, 1.605], [5.604, 9.575, 10.941], [4.591, 3.4, 6.452], [4.783, 2.224, 8.662], [6.216, 3.589, 10.733], [9.569, 6.872, 9.878], [8.107, 0.099, 4.11], [7.948, 7.903, 0.236], [7.635, 7.214, 5.433], [8.043, 3.405, 4.994], [5.604, 8.017, 4.18], [9.662, 9.378, 1.643], [0.415, 10.463, 9.069], [0.326, 1.823, 7.043], [0.533, 10.053, 0.532], [1.143, 10.563, 6.557], [7.744, 10.186, 6.412], [1.786, 3.39, 11.345], [1.042, 8.234, 7.793], [10.108, 0.396, 0.63], [0.399, 7.967, 10.602], [4.55, 0.891, 3.053], [0.115, 5.293, 10.775], [5.633, 10.715, 4.844], [6.963, 3.461, 7.546], [9.418, 9.492, 10.213], [1.836, 3.961, 7.476], [5.298, 5.767, 5.529]], "Si": [[10.405, 1.588, 6.25], [3.651, 1.038, 8.609], [0.3, 3.686, 10.843], [7.715, 2.649, 6.378], [10.72, 10.593, 1.528], [2.88, 4.078, 0.905], [11.062, 5.55, 4.391], [10.796, 6.684, 10.915], [6.019, 7.158, 5.486], [9.592, 1.921, 0.89], [4.337, 10.955, 3.848], [9.395, 9.983, 6.047], [4.577, 8.096, 2.925], [9.032, 7.9, 1.459], [2.005, 6.489, 2.674], [8.549, 8.141, 10.124], [5.352, 3.493, 7.812], [6.671, 2.212, 0.02], [8.862, 7.565, 4.457], [7.022, 11.372, 5.264], [2.748, 10.535, 6.281], [5.531, 10.948, 10.056], [4.873, 2.395, 2.508], [0.369, 9.687, 7.677], [4.836, 8.192, 11.329], [2.469, 7.696, 7.248], [1.128, 2.689, 8.171], [1.777, 4.832, 6.086]]}}, "structure_relaxed_by_dft": {"cubic_cell_side_angstrom": 11.393, "positions_angstrom": {"Al": [[5.243, 5.0, 10.47], [5.071, 6.793, 8.436], [6.769, 9.232, 7.74], [11.059, 9.659, 10.353], [9.301, 3.282, 3.82], [1.675, 8.531, 0.333], [4.453, 4.28, 4.983], [9.72, 0.642, 3.763]], "O": [[0.202, 4.668, 5.64], [10.369, 2.096, 4.684], [6.104, 10.563, 8.563], [5.16, 4.972, 8.631], [2.134, 5.019, 1.969], [9.362, 9.075, 4.711], [10.177, 6.847, 0.993], [3.543, 0.121, 7.238], [9.127, 2.154, 7.041], [10.024, 6.632, 4.987], [8.283, 2.225, 0.024], [10.683, 2.998, 0.469], [6.278, 0.785, 10.731], [4.141, 9.648, 2.859], [5.774, 7.837, 7.029], [5.181, 7.726, 1.44], [3.98, 0.014, 9.814], [0.084, 3.099, 9.313], [0.88, 6.352, 3.804], [9.269, 2.013, 2.514], [10.178, 9.369, 7.268], [7.477, 8.155, 8.884], [2.214, 1.715, 8.825], [3.461, 7.304, 8.414], [1.473, 7.617, 1.71], [5.37, 6.898, 10.274], [3.863, 4.999, 0.046], [6.829, 1.286, 6.111], [10.969, 11.121, 3.001], [2.723, 4.37, 4.881], [6.187, 2.216, 1.561], [5.153, 3.469, 3.635], [8.424, 7.401, 2.896], [3.134, 8.935, 6.39], [2.997, 11.017, 4.753], [2.145, 6.371, 6.381], [10.203, 4.635, 3.348], [10.048, 0.022, 5.746], [3.42, 6.995, 3.272], [3.267, 8.483, 11.13], [3.616, 2.821, 1.586], [5.608, 9.553, 10.916], [4.594, 3.364, 6.432], [4.779, 2.211, 8.657], [6.21, 3.601, 10.714], [9.536, 6.854, 9.842], [8.081, 0.098, 4.095], [7.913, 7.873, 0.237], [7.617, 7.204, 5.44], [8.023, 3.399, 4.989], [5.6, 7.995, 4.162], [9.637, 9.346, 1.644], [0.407, 10.457, 9.054], [0.347, 1.817, 7.015], [0.536, 10.026, 0.541], [1.123, 10.54, 6.531], [7.719, 10.157, 6.391], [1.796, 3.387, 11.297], [1.041, 8.223, 7.793], [10.087, 0.383, 0.631], [0.389, 7.961, 10.575], [4.543, 0.894, 3.043], [0.121, 5.283, 10.738], [5.604, 10.69, 4.845], [6.953, 3.458, 7.549], [9.38, 9.473, 10.186], [1.847, 3.957, 7.468], [5.281, 5.749, 5.528]], "Si": [[10.389, 1.593, 6.239], [3.644, 1.028, 8.593], [0.303, 3.677, 10.809], [7.705, 2.647, 6.379], [10.699, 10.558, 1.541], [2.879, 4.071, 0.894], [11.033, 5.533, 4.386], [10.768, 6.67, 10.878], [6.001, 7.143, 5.476], [9.577, 1.912, 0.883], [4.319, 10.933, 3.836], [9.37, 9.96, 6.034], [4.567, 8.073, 2.913], [9.0, 7.869, 1.459], [1.999, 6.465, 2.669], [8.512, 8.12, 10.098], [5.341, 3.48, 7.801], [6.664, 2.217, 0.015], [8.842, 7.545, 4.456], [6.999, 11.343, 5.255], [2.729, 10.516, 6.255], [5.526, 10.925, 10.032], [4.878, 2.393, 2.5], [0.361, 9.672, 7.665], [4.832, 8.171, 11.297], [2.463, 7.682, 7.235], [1.133, 2.684, 8.154], [1.775, 4.821, 6.075]]}}, "run_times": ["melt and quench on the learned potential PET-MAD-S 1.6, 2 runs (101 to 104 atoms): 3,274 to 3,720 s each on 4 vCPUs (Intel Xeon).", "r²SCAN+rVV10 relaxation in VASP, 6 runs (101 to 104 atoms): 225 to 570 s each on 16 vCPUs (AMD EPYC, Intel Xeon).", "r²SCAN response to a field in VASP, 4 runs (101 to 104 atoms): 794 to 2,216 s each on 16 vCPUs (AMD EPYC, Intel Xeon).", "r²SCAN response to a field in VASP (again, by damped steps, as the Born charges had missed their sum rule), 3 runs (101 to 104 atoms): 963 to 2,648 s each on 16 vCPUs (AMD EPYC, Intel Xeon).", "r²SCAN+rVV10 force constants in VASP, 4 runs (101 to 104 atoms): 463 to 755 s each on 16 vCPUs (AMD EPYC, Intel Xeon).", "r²SCAN+rVV10 elastic constants in VASP, 6 runs (101 to 104 atoms): 578 to 1,223 s each on 16 vCPUs (AMD EPYC, Intel Xeon).", "HSE06 levels in VASP, 4 runs (101 to 104 atoms): 112 to 204 s each on 16 vCPUs (AMD EPYC, Intel Xeon).", "r²SCAN optical spectrum in VASP, 4 runs (101 to 104 atoms): 370 to 792 s each on 16 vCPUs (AMD EPYC, Intel Xeon).", "melt and quench on the learned potential PET-MAD-S 1.6 (with VASP's single points, to correct its pressure), 4 runs (101 to 104 atoms): 5,660 to 9,640 s each on 4 vCPUs (AMD EPYC)."]}